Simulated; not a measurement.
{"property": "capture of carriers at a defect's level", "host": "wurtzite AlN", "formula": "AlN", "space_group": "P6_3mc", "defect": "S on a site of N next to S on a site of N", "symbol": "S_N–S_N", "level": "(+1/0)", "series": ["Capture at the levels of S_N–S_N in wurtzite AlN", "Capture at the (+1/0) level of S_N in wurtzite AlN, alone and with a neighbouring defect"], "method": "Every value is calculated by DFT, and not measured, in our plane-wave PAW DFT code. Each is under its method's name: the screened hybrid HSE06; DD-r²SCAN, which is r²SCAN with a share of 1/ε∞ = 0.236 of unscreened exact exchange; the middle-range hybrid HISS; or plain r²SCAN, whose gap is too narrow. The cell has 160 sites, on r²SCAN's lattice, with one mean-value k-point and smooth cutoffs centred on 480 eV (HSE06 and HISS) and 510 eV (DD-r²SCAN and r²SCAN). Each charge's start came from a search of many sites, shapes and spins in r²SCAN and HSE06, on an earlier build. HSE06 relaxed those starts. To find two states that a downhill path joins, one charge's structure is then given the other charge and relaxed. Each method relaxed both states at those spins, and followed each along the line through the minima, with closed shells kept unpolarised. Lower electronic states were searched for at both minima's structures, and not at the other points. The points take a looser SCF tolerance than the default, which moved a test's energy by under 0.2 meV. Where the carrier leaves its orbital on the defect, the difference of the two curves is extended as a straight line. Levels have Kumagai and Oba's correction (Phys. Rev. B 89, 195205), and count from that method's own band edges. The ions beyond the cell are added, as a second vibration that a point charge displaces, to the relaxation energies, Huang–Rhys factors, light, barriers and cross-sections. Cross-sections follow Alkauskas, Yan and Van de Walle (Phys. Rev. B 90, 075202), on each method's anharmonic curves. All take HSE06's electron–phonon coupling with the bands within 26 meV of the edge, uncorrected for the cell's charge, and a point charge's Sommerfeld factor at HSE06's harmonic mean mass. That analysis is by our own code. There is no spin–orbit coupling, dispersion term, vibrational entropy or narrowing of the gap by vibrations.", "lab_check": {"result": "This kind missed most of the marks that were set before it was compared with measurements. Only its levels passed. The figures are HSE06's, mostly for Si, Ge and GaN, and no gate oxide or silicon nitride was checked.", "levels": "Passed in HSE06 and DD-r²SCAN, and missed in the other two. 55 of 57 were found, and missed by 0.13 eV on average (10% of the gap), and by up to 0.67. DD-r²SCAN's missed by 0.13, HISS's by 0.18 and r²SCAN's by 0.28. Differences within a host missed by 0.14 eV, which is 90% of their mean size, though those over 0.2 eV had the right sign in 93% of pairs. The only three in oxides (Ga₂O₃ and ZnO) were all about 0.4 eV too shallow (34 to 71% of their depth). HSE06's gaps of GaN and AlN are 8% too narrow, and the other hybrids' 5 to 16% too wide. Oxides' gaps may be further off.", "relaxation_energies": "Missed. 20 were too large by 0.17 eV on average (53% of the measured mean), as an offset and not a factor, and the other hybrids' were larger still. In GaN about 0.07 eV of that comes from how the measured ones are defined. Changes within a host were good to 28%, and those over 0.1 eV had the right sign in 96% of pairs. Ten phonon energies were 37% too low, largely as they leave out the ions beyond the cell.", "light": "Missed. All 16 energies were too low, by 0.45 eV on average (17%; DD-r²SCAN's missed by 12% and HISS's by 11%) and by up to 1.3 in ZnO, though changes over 0.2 eV within a host all had the right sign. Ten widths in GaN were within 11% on average, but their order was unreliable.", "cross_sections": "Missed badly. 30 of 44 got a value. The 16 that release under three times their relaxation energy were off by a median factor of 10, and by up to 10⁵. The other 14 were off by a median factor of about 6,000, and by up to 10¹⁰ or more, nearly all too low, as were all 7 at attractive centres.", "barriers": "Missed. The cross-sections' own had a value for only 11, which missed by 0.02 eV on average, or as much as their size. Of the 16 classical barriers on the curves, 8 were under 0.1 eV, and the rest were 0.12 to 2.3 eV. So a high barrier or a small cross-section here doesn't show that the real capture is slow."}, "known_error": "A random sample, of 69 levels of 25 defects, was repeated in HSE06 in a cell about twice as large, at one k-point. In gaps over 2 eV the levels moved by 0.3% of the gap on average, the relaxation energies by 1.5% of their mean and the barriers by 5% of theirs. In narrower gaps those were 1.3%, 7% and 27%, the last mostly in a few cases. Cross-sections typically moved under twofold, but at worst by over 10⁵ (in Ge). By the later, fuller set of those repeats, about one in nine distances between the minima, and one in seven Huang–Rhys factors, moved by 10% or more. Searching 26 crossings in all coordinates changed their barriers by about 20% of their mean, and lowered 5 by over 0.1 eV. In a small cell, VASP's HSE06 repeated 172 sums of the two relaxation energies to 0.3% of their mean in the wider gaps, and to 0.5% in the narrower. In one more it ended in another electronic state, and was 55% higher. A barrier that rests on an extended curve is rough. Searching 61 defects again, with three times the random moves, found a lower state at 7 of their 183 stable charges (4%).", "definitions": "Q is the mass-weighted distance along the straight line from the higher charge's minimum (x = 0) to the lower's (x = 1). A charge's relaxation energy is its energy at the other's structure above its own minimum. Its phonon energy is from the cell's curvature along Q about that minimum, and its Huang–Rhys factor counts the phonons in its relaxation. A barrier on the curves is the least classical energy at which the two states meet, with the carrier at its band's edge. Tunnelling or a crossing off the line can make a real activation energy far lower, and a repulsive centre's field adds to it. Marcus's is (released − λ)²/4λ, for the mean relaxation energy λ, where the two are within twofold. A capture is inverted if it releases more than the final charge's relaxation energy. Light's energies are vertical ones, between the level and that band's edge. They're given where they lie in the gap and both charges keep the carrier on the defect, and don't show that it glows. A width is at half height, for a Gaussian. It takes one vibration along the line for all those in the cell, and so is narrower than they would give wherever soft and stiff ones both take part. A cross-section is for direct capture by many phonons alone, into one final structure, and is the coefficient over √(3kT/m), with the density-of-states mass. It leaves out capture through excited or hydrogen-like states, other vibrations, Auger capture and light, so a real one can be far larger. The carrier is taken to be in its band, though many oxides trap holes by themselves. A host's atom between the sites, with an empty site beside it, has sometimes just swung aside by about 1 Å, with its bonds whole. A small v is a vacancy.", "notes_with_values_in_HSE06_unless_they_name_another_method": ["Some of these results are doubtful; see the notes after them."], "band_gap_eV": {"HSE06": 5.59, "DD-r²SCAN": 6.65, "HISS": 6.62, "r²SCAN": 4.91}, "level_above_valence_band_eV": {"HSE06": 5.06, "DD-r²SCAN": 5.74, "HISS": 5.7, "r²SCAN": 4.58}, "distance_between_the_minima_u½Å": {"HSE06": 1.87, "DD-r²SCAN": 1.85, "HISS": 1.88, "r²SCAN": 1.83}, "longest_move_of_an_atom_Å": {"HSE06": 0.2, "DD-r²SCAN": 0.2, "HISS": 0.21, "r²SCAN": 0.2}, "part_of_each_relaxation_energy_from_ions_beyond_the_cell_eV": 0.2, "states": [{"charge": 1, "net_spin_μB": 1, "structure_in_HSE06": "One S lies on a 4-fold site of N, with 4 Al at 2.20 to 2.31 Å. One S lies on a 4-fold site of N, with 4 Al at 2.18 to 2.23 Å. Those two atoms are 3.07 Å apart.", "relaxation_energy_eV": {"HSE06": 1.18, "DD-r²SCAN": 1.24, "HISS": 1.3, "r²SCAN": 1.15}, "phonon_energy_meV": {"HSE06": 45, "DD-r²SCAN": 48, "HISS": 48, "r²SCAN": 46}, "Huang_Rhys_factor": {"HSE06": 23.0, "DD-r²SCAN": 24.0, "HISS": 25.0, "r²SCAN": 23.0}}, {"charge": 0, "net_spin_μB": 0, "structure_in_HSE06": "One S lies on a 4-fold site of N, with 4 Al at 2.20 to 2.42 Å. One S lies 0.32 Å from a 4-fold site of N, with 4 Al at 2.14 to 2.25 Å. Those two atoms are 3.04 Å apart. Of the host's other atoms, these have drawn together: Al–Al from 3.11 to 2.45 Å.", "relaxation_energy_eV": {"HSE06": 0.95, "DD-r²SCAN": 1.05, "HISS": 1.11, "r²SCAN": 0.87}, "phonon_energy_meV": {"HSE06": 51, "DD-r²SCAN": 53, "HISS": 54, "r²SCAN": 50}, "Huang_Rhys_factor": {"HSE06": 17.0, "DD-r²SCAN": 18.0, "HISS": 19.0, "r²SCAN": 15.0}}], "electron_capture": {"reaction": "S_N–S_N(+1) + e⁻ → S_N–S_N(0)", "centre": "attractive", "energy_released_eV": {"HSE06": 0.54, "DD-r²SCAN": 0.9, "HISS": 0.92, "r²SCAN": 0.33}, "barrier_on_the_curves_eV": {"HSE06": 0.06, "DD-r²SCAN": 0.01, "HISS": 0.01}, "Marcus's_barrier_eV": {"HSE06": 0.07, "DD-r²SCAN": 0.01, "HISS": 0.02, "r²SCAN": 0.12}, "absorbed_light_that_frees_the_carrier_eV": {"HSE06": 1.72, "DD-r²SCAN": 2.15, "HISS": 2.22, "r²SCAN": 1.47}, "doubts_on_the_cross_section": "A value over 1.4e-13 cm² passes what s-wave scattering allows at 300 K, so it only shows that the capture is very fast.", "direct_multiphonon_cross_section_at_300_K_cm²": {"HSE06": 1.5e-13, "DD-r²SCAN": 9.4e-13, "HISS": 8e-13, "r²SCAN": 2e-14}, "its_range_among_the_hybrids_in_decades": 0.8, "in_HSE06": {"coupling_eV_per_u½Å": 0.16, "coupling_taken_at": "S_N–S_N(0)", "Sommerfeld_factor_at_300_K": 11.0, "coefficient_at_300_K_cm³_per_s": 3.2e-06, "cross_section_cm²": {"150 K": 2.2e-13, "450 K": 1.2e-13}, "its_activation_energy_near_300_K_eV": -0.01}}, "hole_capture": {"reaction": "S_N–S_N(0) + h⁺ → S_N–S_N(+1)", "centre": "neutral", "energy_released_eV": {"HSE06": 5.06, "DD-r²SCAN": 5.74, "HISS": 5.7, "r²SCAN": 4.58}, "barrier_on_the_curves_eV": {"HSE06": "over 2.5", "DD-r²SCAN": "over 2.5", "HISS": "over 2.5", "r²SCAN": "over 2.5"}, "Marcus's_barrier_eV": {"HSE06": "over 2.5", "DD-r²SCAN": "over 2.5", "HISS": "over 2.5", "r²SCAN": "over 2.5"}, "emitted_light_eV": {"HSE06": 3.88, "DD-r²SCAN": 4.5, "HISS": 4.4, "r²SCAN": 3.43}, "its_width_at_0_K_eV": {"HSE06": 0.64, "DD-r²SCAN": 0.66, "HISS": 0.67, "r²SCAN": 0.64}, "doubts_on_the_cross_section": "In HSE06 the capture releases over three times its relaxation energy, where one vibration gives far too little, and other routes usually take over.", "direct_multiphonon_cross_section_at_300_K_cm²": {"HSE06": "under 1e-24", "DD-r²SCAN": "under 1e-24", "HISS": "under 1e-24", "r²SCAN": "under 1e-24"}, "in_HSE06": {"coupling_eV_per_u½Å": 0.025, "coupling_taken_at": "S_N–S_N(0)", "Sommerfeld_factor_at_300_K": 1.0}}, "agreement_between_methods": {"the_level_lies": {"in the gap's upper half": "HSE06, DD-r²SCAN, HISS and r²SCAN"}, "the_lower_barrier_on_the_curves_is": {"the electron's": "HSE06, DD-r²SCAN, HISS and r²SCAN"}, "the_electron's_capture_is": {"not inverted": "HSE06, DD-r²SCAN, HISS and r²SCAN"}, "the_hole's_capture_is": {"inverted": "HSE06, DD-r²SCAN, HISS and r²SCAN"}, "range_of_λ_among_the_hybrids_as_percent_of_its_mean": 12}, "atoms_in_HSE06": {"orbital_that_takes_the_carrier": "By Löwdin's projections at x = 0.5 and one k-point, which can make like atoms differ, it has 28% on Al2 (mostly p), 13% on Al4 (mostly p), 10% on Al8 (mostly p), 6% on S2 (mostly p), 6% on N2 (mostly p) and 6% on N3 (mostly p), and 6% on the half of the atoms that is furthest from the defect.", "bonds_and_near_distances_that_change_most_Å_from_+1_to_0": ["Al4–Al2 2.962 → 2.628", "Al8–Al2 2.623 → 2.453", "Al4–N1 1.904 → 2.035", "Al2–S1 2.310 → 2.417", "Al8–N4 1.910 → 1.971", "Al4–S2 2.206 → 2.250"], "columns": "atom | place at x = 0, in Å from the defect's middle | move to x = 1, in Å | moments at x = 0 and 1, in μB | Bader charges likewise", "nearest_atoms": ["S1 | -1.53 0.09 0.08 | 0.03 0.02 0.03 | 0.00 0.00 | -1.70 -1.70", "S2 | 1.53 -0.09 -0.08 | -0.02 -0.09 -0.07 | 0.10 0.00 | -1.81 -1.78", "Al1 | 1.50 -2.09 0.79 | 0.00 -0.02 0.00 | 0.01 0.00 | 2.46 2.46", "Al2 | 0.21 1.33 0.95 | 0.16 0.04 0.02 | 0.23 0.00 | 2.02 1.22", "Al3 | -3.38 1.07 0.77 | 0.00 -0.01 -0.01 | 0.00 0.00 | 2.46 2.46", "Al4 | 3.17 1.10 0.80 | -0.17 0.09 0.04 | 0.10 0.00 | 2.44 2.41", "Al5 | -1.59 -2.02 0.77 | 0.00 0.02 -0.01 | 0.00 0.00 | 2.46 2.46", "Al6 | 1.50 0.02 -2.31 | 0.00 -0.01 -0.02 | 0.01 0.00 | 2.48 2.48", "Al7 | -1.60 0.04 -2.17 | 0.01 0.00 0.04 | 0.00 0.00 | 2.47 2.47", "N1 | 4.60 0.06 0.10 | -0.06 0.03 0.02 | 0.00 0.00 | -2.48 -2.46", "N2 | -0.10 2.87 0.02 | -0.03 0.00 -0.02 | 0.06 0.00 | -2.54 -2.49", "N3 | 3.13 2.79 0.03 | 0.07 0.05 -0.06 | 0.05 0.00 | -2.51 -2.50", "Al8 | 1.53 3.58 0.71 | 0.03 -0.09 0.03 | 0.11 0.00 | 2.46 2.45", "N4 | 1.52 5.39 0.10 | 0.00 -0.03 0.01 | 0.00 0.00 | -2.48 -2.47"]}, "curves_in_HSE06": {"columns": "x | Q in u½Å | the cell's energy in eV above its own minimum, of S_N–S_N(+1) | of S_N–S_N(0). Brackets mark a point that the curve leaves out, as one charge's electrons are changing their state there or before it, and a dash one that wasn't obtained.", "points": ["-2.85 | -5.33 | 4.796 | –", "-1.46 | -2.74 | 1.165 | –", "-0.87 | -1.63 | 0.556 | (1.583)", "-0.39 | -0.73 | 0.126 | (1.176)", "0.00 | 0.00 | 0.000 | 0.755", "0.25 | 0.47 | 0.056 | 0.476", "0.50 | 0.94 | 0.231 | 0.232", "0.75 | 1.40 | 0.536 | 0.063", "1.00 | 1.87 | 0.980 | 0.000", "1.38 | 2.58 | 1.950 | 0.171", "1.70 | 3.18 | 3.077 | 0.625", "2.02 | 3.79 | 4.517 | 1.424", "2.34 | 4.39 | 6.302 | 2.627"]}, "host_crystal": {"primitive_cell_Å": ["3.1071 0.0000 0.0000", "-1.5536 2.6908 0.0000", "0.0000 0.0000 4.9789"], "supercell_matrix": [[-4, 0, 0], [1, -2, 2], [2, 5, 0]], "nearest_image_Å": 12.4, "means_over_directions_in_r²SCAN": {"optical_permittivity": 4.24, "static_permittivity": 8.23, "mean_longitudinal_optical_phonon_meV": 113}, "masses_of_one_band_and_valley_in_HSE06": {"electron": {"density_of_states": 0.3, "harmonic_mean": 0.3}, "hole": {"density_of_states": 1.6, "harmonic_mean": 0.64}}}, "notes_on_the_results": {"notes_with_values_in_HSE06_unless_they_name_another_method": ["In the search for starts this pair at +1 lay above its separated parts at every Fermi level, so there it isn't bound, and would last only while they can't move."]}, "run_times": ["HSE06 relaxation and search for lower electronic states in our DFT code, 3 runs (160 atoms): 18 to 23 s each on one H100.", "HSE06 in our DFT code: both charges' relaxations, the points of both curves, and the searches for lower electronic states (160 atoms): 115 s on one H100.", "HSE06 relaxation of the perfect supercell, and band edges in the primitive cell, in our DFT code (160 atoms): 16 s on one H200.", "HSE06 electron–phonon couplings with the band edges in our DFT code (160 atoms): 84 s on one H100.", "DD-r²SCAN in our DFT code: both charges' relaxations, the points of both curves, and the searches for lower electronic states (160 atoms): 133 s on one H100.", "DD-r²SCAN relaxation of the perfect supercell, and band edges in the primitive cell, in our DFT code (160 atoms): 17 s on one H200.", "HISS in our DFT code: both charges' relaxations, the points of both curves, and the searches for lower electronic states (160 atoms): 141 s on one H100.", "HISS relaxation of the perfect supercell, and band edges in the primitive cell, in our DFT code (160 atoms): 34 s on one H200.", "r²SCAN in our DFT code: both charges' relaxations, the points of both curves, and the searches for lower electronic states (160 atoms): 589 s on 32 vCPUs (AMD EPYC 9755).", "r²SCAN relaxation of the perfect supercell, and band edges in the primitive cell, in our DFT code (160 atoms): 12 s on one H200."]}